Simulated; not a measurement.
{"material": "amorphous Si₀.₉B₀.₁O₁.₉₅ on SiGe", "family": "amorphous insulators on silicon, germanium and other cubic channels", "design": {"channel": "SiGe", "host": "Si", "guest": "B", "share": 0.1, "nitrogen": 0}, "what": "one cell of amorphous Si₀.₉B₀.₁O₁.₉₅", "formula": "B4O78Si36", "method": "Quenched from the melt with the learned potential PET-MAD, which also gave the vibrations, and relaxed with its cell in r²SCAN (our DFT code). The gap with vibrations is from one snapshot, so its difference from the gap at rest is noisy. A gap is at Γ. It passes over one filled level for every 20 anions, and up to as many empty ones that are spread over fewer than ten atoms. The optical permittivity is from r²SCAN in VASP.", "check_against_measurements": {"summary": "This method failed its check, against internal photoemission from one group on 12 channels and photoemission from seven groups on silicon. Between channels, a change in the insulator's conduction edge over the channel's valence edge was 0.68 eV off (root mean square), where 0.5 was allowed and predicting no change gives 0.70. A change of insulator was 0.69 eV off for electrons, against 0.64, and 0.87 for holes, against 0.92. Without silica, both were about twice as far off as predicting no change. Against internal photoemission, the conduction edges of insulators other than silica lay 0.5 eV too low on silicon, on average, and 0.5 eV too high on germanium. Barriers for holes were 0.7 eV too high on average, and Al₂O₃'s and HfO₂'s on silicon 0.9 to 2.3 eV too high. Nine of the alloy channels weren't compared, SiGe among them. The channel's gap, which the barrier for electrons subtracts, is unchecked, as are the density, the permittivity and the bonds.", "properties": {}}, "caveats": ["By our own rule, a cell is partly crystallised if its cations' strongest Bragg peak is over half a perfect crystal's. Glassy ones have 0.15 to 0.4 of it, and some lie between.", "The hybrid's gaps of these glasses can miss those of real films by about 2 eV either way. Silica's is 9.9 eV against a measured 8.9 (Afanas'ev and Stesmans, 2000)."], "quench_ps": 13.8, "partly_crystallised": false, "density_g_cm3": 2.28, "optical_permittivity_zz": 2.165, "gap_ev": {"r2scan": 6.621, "hse06": 8.609, "dielectric_dependent_pbe0": 10.716, "dielectric_dependent_pbe0_with_vibrations": 9.446}, "cations": {"B": {"anions_around": 3.0, "median_bond_angstrom": 1.37}, "Si": {"anions_around": 4.0, "median_bond_angstrom": 1.622}}, "largest_force_left_ev_angstrom": 0.035, "structure_from_learned_potential": {"lattice_angstrom": [[11.878, 0.0, 0.0], [0.0, 11.878, 0.0], [0.0, 0.0, 11.878]], "sites_fractional": [["O", 0.5935, 0.2935, 0.5276], ["Si", 0.9821, 0.1235, 0.4917], ["Si", 0.7361, 0.833, 0.3504], ["B", 0.6758, 0.1634, 0.031], ["O", 0.2383, 0.8372, 0.7783], ["O", 0.6845, 0.9586, 0.3685], ["O", 0.815, 0.562, 0.016], ["O", 0.4627, 0.2044, 0.7854], ["O", 0.9419, 0.4377, 0.6092], ["Si", 0.7491, 0.7358, 0.5831], ["O", 0.0833, 0.5948, 0.6166], ["Si", 0.0127, 0.5325, 0.3024], ["O", 0.8525, 0.4877, 0.8062], ["O", 0.4705, 0.9458, 0.4252], ["Si", 0.1966, 0.2442, 0.1855], ["Si", 0.5825, 0.8665, 0.7383], ["O", 0.3654, 0.0081, 0.7749], ["Si", 0.064, 0.4734, 0.5579], ["O", 0.9783, 0.7332, 0.089], ["Si", 0.1337, 0.1649, 0.9613], ["O", 0.0591, 0.7788, 0.4671], ["O", 0.0599, 0.5056, 0.4266], ["O", 0.3452, 0.3435, 0.6971], ["O", 0.5686, 0.8427, 0.0714], ["O", 0.0713, 0.1377, 0.5987], ["O", 0.5848, 0.5594, 0.3538], ["Si", 0.3801, 0.0163, 0.5011], ["O", 0.2503, 0.6452, 0.372], ["Si", 0.312, 0.6387, 0.4923], ["O", 0.1809, 0.2591, 0.0497], ["O", 0.6856, 0.6003, 0.1894], ["O", 0.5905, 0.808, 0.8597], ["Si", 0.4105, 0.3702, 0.2255], ["O", 0.0073, 0.5776, 0.9293], ["O", 0.4582, 0.8276, 0.6898], ["O", 0.6528, 0.0504, 0.0276], ["O", 0.7275, 0.4502, 0.629], ["O", 0.9298, 0.4245, 0.2821], ["Si", 0.4689, 0.0832, 0.7266], ["Si", 0.0568, 0.1203, 0.7359], ["O", 0.0466, 0.8035, 0.8959], ["O", 0.5428, 0.0088, 0.2142], ["O", 0.0714, 0.9909, 0.7739], ["Si", 0.4977, 0.2672, 0.4345], ["Si", 0.2452, 0.0369, 0.3018], ["O", 0.5022, 0.3436, 0.3213], ["B", 0.4477, 0.3096, 0.7401], ["Si", 0.5483, 0.5975, 0.4803], ["Si", 0.1029, 0.8595, 0.7865], ["O", 0.5892, 0.2347, 0.0606], ["O", 0.1853, 0.6661, 0.9932], ["O", 0.662, 0.4206, 0.0468], ["O", 0.3002, 0.9365, 0.5784], ["Si", 0.5427, 0.751, 0.9727], ["O", 0.9812, 0.2223, 0.3955], ["O", 0.9191, 0.2373, 0.1752], ["Si", 0.9371, 0.7593, 0.2162], ["Si", 0.0656, 0.8891, 0.3876], ["O", 0.5406, 0.1448, 0.3876], ["O", 0.4767, 0.3923, 0.1088], ["O", 0.2112, 0.057, 0.9926], ["O", 0.3101, 0.0913, 0.4096], ["Si", 0.8997, 0.4947, 0.9339], ["Si", 0.1079, 0.7239, 0.582], ["O", 0.798, 0.7978, 0.4699], ["Si", 0.2531, 0.5861, 0.2503], ["Si", 0.306, 0.9853, 0.0598], ["O", 0.8175, 0.8215, 0.2406], ["O", 0.3707, 0.3011, 0.486], ["O", 0.4396, 0.6778, 0.4777], ["O", 0.926, 0.3694, 0.9847], ["O", 0.3272, 0.2625, 0.2139], ["O", 0.6449, 0.6631, 0.5438], ["O", 0.4098, 0.7181, 0.9675], ["O", 0.6949, 0.8288, 0.6689], ["Si", 0.3378, 0.8936, 0.7044], ["Si", 0.841, 0.5091, 0.6724], ["O", 0.1371, 0.189, 0.8246], ["O", 0.245, 0.7239, 0.5745], ["O", 0.3194, 0.0038, 0.1944], ["O", 0.3309, 0.4754, 0.2555], ["O", 0.5812, 0.0045, 0.7441], ["Si", 0.6886, 0.5539, 0.0626], ["O", 0.4458, 0.0976, 0.5909], ["Si", 0.2989, 0.3807, 0.5733], ["B", 0.577, 0.3487, 0.0716], ["O", 0.3094, 0.5126, 0.5413], ["Si", 0.822, 0.1767, 0.674], ["O", 0.5392, 0.3784, 0.7358], ["Si", 0.5611, 0.0159, 0.348], ["O", 1.0, 0.1559, 0.9898], ["O", 0.1575, 0.1249, 0.2438], ["O", 0.8365, 0.6446, 0.6403], ["O", 0.9997, 0.9995, 0.4379], ["Si", 0.9823, 0.2978, 0.2795], ["O", 0.7816, 0.2001, 0.007], ["O", 0.7107, 0.2282, 0.709], ["Si", 0.2958, 0.7277, 0.0414], ["O", 0.313, 0.6727, 0.1646], ["O", 0.9258, 0.1593, 0.7585], ["O", 0.0508, 0.7998, 0.6772], ["O", 0.1125, 0.3285, 0.2493], ["Si", 0.0527, 0.6954, 0.9799], ["O", 0.4333, 0.0074, 0.0159], ["O", 0.1589, 0.3749, 0.5778], ["B", 0.6353, 0.6358, 0.2853], ["O", 0.6071, 0.6334, 0.9898], ["O", 0.6352, 0.7457, 0.3213], ["Si", 0.6049, 0.3959, 0.6174], ["O", 0.1924, 0.9266, 0.3597], ["O", 0.5252, 0.4879, 0.5536], ["O", 0.9346, 0.6428, 0.2885], ["Si", 0.5502, 0.9784, 0.0827], ["O", 0.1222, 0.5562, 0.2213], ["O", 0.857, 0.1327, 0.5508], ["Si", 0.9057, 0.2437, 0.0379], ["O", 0.2638, 0.8584, 0.0465], ["O", 0.0234, 0.8513, 0.2652]]}, "structure_after_r2scan": {"lattice_angstrom": [[12.075, 0.393, 0.146], [0.393, 11.858, 0.322], [0.146, 0.322, 11.733]], "sites_fractional": [["O", 0.593, 0.2874, 0.5285], ["Si", 0.9808, 0.13, 0.4871], ["Si", 0.7353, 0.8333, 0.3377], ["B", 0.6781, 0.163, 0.0384], ["O", 0.2351, 0.8285, 0.7771], ["O", 0.6843, 0.9616, 0.3501], ["O", 0.8124, 0.5684, 0.0094], ["O", 0.4598, 0.1891, 0.7864], ["O", 0.9441, 0.4323, 0.6079], ["Si", 0.7403, 0.7325, 0.5749], ["O", 0.0744, 0.5929, 0.6139], ["Si", 0.0188, 0.5393, 0.3049], ["O", 0.863, 0.4951, 0.8046], ["O", 0.4815, 0.9405, 0.4299], ["Si", 0.2021, 0.2542, 0.1688], ["Si", 0.5803, 0.8528, 0.7421], ["O", 0.3544, 0.999, 0.7774], ["Si", 0.0654, 0.4703, 0.5614], ["O", 0.9885, 0.7304, 0.0935], ["Si", 0.1284, 0.1724, 0.9568], ["O", 0.0538, 0.783, 0.4649], ["O", 0.069, 0.496, 0.426], ["O", 0.3464, 0.3418, 0.706], ["O", 0.5603, 0.8485, 0.0687], ["O", 0.0643, 0.1364, 0.5955], ["O", 0.5933, 0.5611, 0.3615], ["Si", 0.3831, 0.0092, 0.4998], ["O", 0.2472, 0.6501, 0.3719], ["Si", 0.3097, 0.6349, 0.4918], ["O", 0.1782, 0.2684, 0.0319], ["O", 0.7171, 0.5925, 0.2083], ["O", 0.6007, 0.7861, 0.8633], ["Si", 0.4101, 0.3756, 0.2193], ["O", 0.0126, 0.5716, 0.9393], ["O", 0.4581, 0.8171, 0.7015], ["O", 0.6473, 0.0542, 0.0277], ["O", 0.7294, 0.4477, 0.6373], ["O", 0.9361, 0.4408, 0.2784], ["Si", 0.4572, 0.0711, 0.729], ["Si", 0.049, 0.1205, 0.7348], ["O", 0.0421, 0.7976, 0.8934], ["O", 0.5268, 0.0164, 0.2114], ["O", 0.0688, 0.9901, 0.7767], ["Si", 0.4987, 0.2659, 0.4385], ["Si", 0.2471, 0.0318, 0.2954], ["O", 0.496, 0.3429, 0.3198], ["B", 0.4477, 0.3004, 0.7462], ["Si", 0.5491, 0.5928, 0.4893], ["Si", 0.1011, 0.8559, 0.7841], ["O", 0.5954, 0.2421, 0.067], ["O", 0.1921, 0.6638, 0.9873], ["O", 0.679, 0.4177, 0.0768], ["O", 0.3047, 0.9285, 0.5778], ["Si", 0.5424, 0.7478, 0.9828], ["O", 0.9911, 0.2336, 0.393], ["O", 0.9157, 0.2488, 0.1827], ["Si", 0.9434, 0.7679, 0.217], ["Si", 0.0585, 0.8964, 0.3837], ["O", 0.5396, 0.1428, 0.3898], ["O", 0.4857, 0.4067, 0.1078], ["O", 0.2096, 0.0642, 0.9894], ["O", 0.315, 0.0808, 0.398], ["Si", 0.9034, 0.4988, 0.9339], ["Si", 0.1031, 0.722, 0.5809], ["O", 0.7919, 0.7945, 0.4601], ["Si", 0.2511, 0.5944, 0.2503], ["Si", 0.3039, 0.9828, 0.0509], ["O", 0.8196, 0.8276, 0.2282], ["O", 0.3719, 0.2944, 0.4929], ["O", 0.4345, 0.6704, 0.479], ["O", 0.9198, 0.3686, 0.9845], ["O", 0.3291, 0.2761, 0.1929], ["O", 0.6352, 0.6685, 0.5441], ["O", 0.4144, 0.7179, 0.9653], ["O", 0.6898, 0.8245, 0.6634], ["Si", 0.3362, 0.8857, 0.7086], ["Si", 0.84, 0.5051, 0.6697], ["O", 0.1217, 0.1922, 0.8167], ["O", 0.2377, 0.7161, 0.5758], ["O", 0.3123, 0.977, 0.1891], ["O", 0.3297, 0.4807, 0.2547], ["O", 0.5701, 0.9902, 0.7509], ["Si", 0.7005, 0.5514, 0.0824], ["O", 0.4375, 0.088, 0.5911], ["Si", 0.3001, 0.376, 0.5799], ["B", 0.5881, 0.3558, 0.0832], ["O", 0.3104, 0.506, 0.5387], ["Si", 0.8206, 0.1905, 0.6673], ["O", 0.537, 0.3634, 0.7456], ["Si", 0.5585, 0.0174, 0.3438], ["O", 0.001, 0.1584, 0.9992], ["O", 0.1722, 0.1332, 0.2312], ["O", 0.832, 0.6391, 0.6283], ["O", 0.989, 0.0068, 0.4349], ["Si", 0.9861, 0.3105, 0.2731], ["O", 0.786, 0.1897, 0.0209], ["O", 0.7091, 0.2499, 0.6983], ["Si", 0.2952, 0.7294, 0.0312], ["O", 0.3068, 0.6839, 0.1624], ["O", 0.916, 0.1616, 0.7569], ["O", 0.0507, 0.8026, 0.6758], ["O", 0.1118, 0.3359, 0.2316], ["Si", 0.0578, 0.6882, 0.9815], ["O", 0.4276, 0.0176, 0.0104], ["O", 0.1634, 0.3719, 0.5896], ["B", 0.6498, 0.6341, 0.2931], ["O", 0.6002, 0.6296, 0.0287], ["O", 0.641, 0.7473, 0.3138], ["Si", 0.6173, 0.3753, 0.6303], ["O", 0.1822, 0.9344, 0.363], ["O", 0.5365, 0.4812, 0.5669], ["O", 0.9433, 0.6561, 0.3033], ["Si", 0.5425, 0.9854, 0.0794], ["O", 0.1252, 0.5661, 0.2207], ["O", 0.8547, 0.1498, 0.5441], ["Si", 0.9013, 0.2442, 0.0453], ["O", 0.2632, 0.8624, 0.0211], ["O", 0.0194, 0.8636, 0.2605]]}, "run_times": ["r²SCAN and HSE06 on the channel's crystal in our DFT code (8 atoms): 40 s on 16 vCPUs (AMD EPYC).", "melt, quench and vibrations of the glass with PET-MAD, 6 runs (118 atoms): 2,269 to 2,342 s each on 4 vCPUs (AMD EPYC).", "r²SCAN relaxation of the glass in our DFT code, 6 runs (118 atoms): 123 to 298 s each on 16 vCPUs (AMD EPYC).", "levels of the glass in our DFT code, once with HSE06 and twice with dielectric-dependent PBE0, 6 runs (118 atoms): 240 to 403 s each on 16 vCPUs (AMD EPYC, Intel Xeon).", "melt and quench of the insulator on the channel with PET-MAD, 10 runs (234 atoms): 546 to 1,451 s each on 16 vCPUs (AMD EPYC, Intel Xeon).", "r²SCAN relaxation of the stack in our DFT code, 10 runs (234 atoms): 187 to 462 s each on 16 vCPUs (AMD EPYC, Intel Xeon)."]}